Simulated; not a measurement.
{"formula": "ScMg2Al", "space_group": "Pmmm", "property": "electric field gradients and quadrupole couplings", "method": {"name": "r²SCAN", "program": "dft", "known_error": "In our tests on 74 crystals, 83 quadrupole couplings of various elements lay typically 10% from the measured ones, and within 25% four times in five, though small ones can be far off."}, "notes": ["The gradients are for atoms at rest. Vzz is the tensor's principal value of largest size. A coupling is the size of eQVzz/h, for the isotope's tabulated quadrupole moment Q (Stone, IAEA, INDC(NDS)-0833, 2021). A site's number counts its element's sites in the structure's order."], "caution": "Some of these results are doubtful; see the notes after them.", "values": {"sites": {"Sc": {"Vzz_1e21_V_per_m2": 1.45, "asymmetry": 0.42, "isotope": "45Sc", "quadrupole_coupling_size_MHz": 7.74, "highest_NQR_line_MHz": 1.63}, "Mg1": {"Vzz_1e21_V_per_m2": 0.57, "asymmetry": 0.09, "isotope": "25Mg", "quadrupole_coupling_size_MHz": 2.72, "highest_NQR_line_MHz": 0.814}, "Mg2": {"Vzz_1e21_V_per_m2": 1.31, "asymmetry": 0.12, "isotope": "25Mg", "quadrupole_coupling_size_MHz": 6.28, "highest_NQR_line_MHz": 1.88}, "Al": {"Vzz_1e21_V_per_m2": -1.73, "asymmetry": 0.64, "Vzz_axis": "along b", "isotope": "27Al", "quadrupole_coupling_size_MHz": 6.14, "highest_NQR_line_MHz": 1.73}}}, "structure": {"cell": {"a": 4.016, "b": 4.441, "c": 4.601}, "sites": [["Sc", "1a", 0, 0, 0], ["Mg", "1d", 0.5, 0, 0.5], ["Mg", "1g", 0, 0.5, 0.5], ["Al", "1f", 0.5, 0.5, 0]], "relaxed_in": "r²SCAN", "starting_structure": "a calculated one from the Alexandria database"}, "ground_state": {"method": "r²SCAN", "program": "dft", "energy_above_hull_meV_per_atom": 39, "magnetic_order": "none"}, "notes_on_the_results": {"notes": ["By Löwdin's projections, Al's p orbital along the axis of Vzz holds 1.13 electrons, and the two across it 1.04 each on average. These counts move charge from anions to cations, so they compare only between sites with like neighbours, and to about 0.03 electron. In our tests an imbalance of under 0.2 electron followed the gradient poorly.", "At Sc, Mg1 and Mg2, a coarser mesh of k-points may change the gradient by up to a quarter, or by 0.04 × 10²¹ V/m² where it is small."]}, "run_times": {"this_property": ["r²SCAN single point with electric field gradients, 2 runs (4 atoms): 9 s (4,680 k-points) and 20 s (12,240 k-points) on 16 vCPUs (AMD EPYC).", "r²SCAN single point (4 atoms, 2,640 k-points): 28 s on 4 vCPUs (AMD EPYC).", "Together these used 9.6 vCPU-minutes."]}}